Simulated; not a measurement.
{"formula": "Gd4GaSbS9", "space_group": "Aea2", "property": "a calculation that gave no result", "of": "relaxed structure and ground state", "method": {"name": "vdW-DF-cx", "program": "VASP 6.6.1", "in_general": "The crystal is relaxed with density functional theory in VASP, a plane-wave PAW code, using vdW-DF-cx, a nonlocal van der Waals functional, with spin. DFT starts from a learned potential's guess (PET-MAD or PET-OMat) where that lies near the starting structure, and from the starting structure too where the guess goes far. A few collinear magnetic orders are tried wherever a moment survives, and the relaxation keeps the starting symmetry unless such an order lowers it. All this is at 0 K, for perfectly ordered crystals, without zero-point energy, spin–orbit coupling or a Hubbard U. VASP gives the energies, forces and stresses, and our own optimiser moves the atoms and the cell, with the stress corrected for the finite cutoff."}, "notes": ["Its times may leave out other runs that it had begun."], "structure": {"relaxed_in": null, "starting_structure": "a measured one from the Crystallography Open Database", "before_relaxation": {"space_group": "Aea2", "cell": {"a": 13.573, "b": 13.896, "c": 14.098}, "sites": [["Gd", "8b", 0.101, 0.172, 0], ["Gd", "8b", 0.1039, 0.1115, 0.4466], ["Gd", "8b", 0.1817, 0.1657, 0.7164], ["Gd", "8b", 0.1859, 0.3907, 0.4893], ["Ga", "8b", 0.0923, 0.3948, 0.2267], ["Sb", "8b", 0.1127, 0.4204, 0.7597], ["S", "4a", 0, 0, 0.0077], ["S", "4a", 0, 0, 0.6365], ["S", "8b", 0.0072, 0.1948, 0.8212], ["S", "8b", 0.0677, 0.253, 0.5746], ["S", "8b", 0.0815, 0.0936, 0.2481], ["S", "8b", 0.0994, 0.41, 0.9325], ["S", "8b", 0.19, 0.3021, 0.1313], ["S", "8b", 0.1973, 0.4885, 0.314], ["S", "8b", 0.2459, 0.2342, 0.3832], ["S", "8b", 0.249, 0.0572, 0.0691]]}}, "notes_on_the_results": {"notes": ["It was stopped before it finished."]}, "run_times": {"this_calculation": ["The learned potential PET-OMat, first guess at the structure, which DFT may not use (60 atoms): 10 s on 4 vCPUs (Intel Xeon).", "VASP, vdW-DF-cx single point, 13 runs (60 atoms, spin-polarised): from 10 min (4 k-points, light settings) to 82 min (3×3×3 k-mesh) on 32 vCPUs, summing to 5.8 h.", "The learned potential PET-OMat, finite-difference Hessian to precondition DFT's relaxation (60 atoms): 14 s on 4 vCPUs (Intel Xeon).", "VASP, vdW-DF-cx relaxation (60 atoms, 4 k-points, spin-polarised, 5 steps): 3.2 h on 32 vCPUs (AMD EPYC).", "VASP, vdW-DF-cx single point with band energies, unfinished (60 atoms, 3×3×3 k-mesh, spin-polarised): 10 h on 32 vCPUs (AMD EPYC).", "Together these used 607 vCPU-hours."]}}